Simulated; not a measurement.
{"formula": "Sc4Ni2RuGa", "space_group": "R-3m", "property": "plasma frequency and Fermi velocity", "method": {"name": "r²SCAN", "program": "The DFT code and BoltzTraP2 26.3.1", "known_error": "In our tests on 28 metals, its plasma frequencies missed the measured ones by 13% in the median and were mostly too high, most of all in the magnets Fe and FeSn, at 1.7 and 2.6 times the measured."}, "notes": ["BoltzTraP2 interpolated the bands from 1248 irreducible k-points. The sums over the Fermi surface are at 300 K, without spin–orbit coupling. The plasma frequency is Drude's, unscreened. All electrons are taken to have one mean free path λ, which isn't calculated. Correlations that make electrons heavier are left out.", "These are the figures of the magnetic order that is given, and can change much with that order."], "caution": "The crystal's structure or ground state is in some doubt; see the notes after the results.", "values": {"plasma_frequency_eV": 3.93, "rms_fermi_velocity_1e5_m_per_s": 4.42, "resistivity_times_mean_free_path_1e-16_ohm_m2": 15.0, "lowest_plasma_frequency_eV": 3.85, "highest_plasma_frequency_eV": 3.97, "resistivity_times_mean_free_path_along_best_axis_1e-16_ohm_m2": 14.7, "resistivity_times_mean_free_path_along_worst_axis_1e-16_ohm_m2": 15.9, "spin_polarisation_of_current_percent": -11}, "structure": {"cell": {"a": 4.538, "c": 22.385}, "sites": [["Sc", "6c", 0, 0, 0.1207], ["Sc", "6c", 0, 0, 0.372], ["Ni", "6c", 0, 0, 0.2504], ["Ru", "3a", 0, 0, 0], ["Ga", "3b", 0, 0, 0.5]], "relaxed_in": "r²SCAN", "starting_structure": "a calculated one from the Alexandria database"}, "ground_state": {"method": "r²SCAN", "program": "dft", "energy_above_hull_meV_per_atom": 31, "magnetic_order": "ferromagnetic", "kind_of_order_is_decided_in_this_method": false}, "notes_on_the_results": {"notes": ["The plasma frequency is 3.97 eV in the ab plane and 3.85 along c, with a root mean square of 3.93.", "The resistivity times λ is 14.7 × 10⁻¹⁶ Ω m² in the ab plane and 15.9 along c, with a harmonic mean of 15.0.", "The mean plasma frequency is 2.62 eV for the majority spin and 2.93 eV for the minority spin, which add in squares. In these sums the two spins have 0.24 and 0.26 states per eV and atom, with root-mean-square velocities of 4.23 and 4.59 × 10⁵ m/s. With one relaxation time, the current's spin polarisation is 11%, in favour of the minority spin.", "The remaining notes are on the crystal's structure and ground state.", "The magnetic order is undecided, since the lowest states are too close to rank with confidence. DFT often gives a metal weak moments that the real one lacks, so this one's may not be real."]}, "run_times": {"this_property": ["r²SCAN single point with band energies, 8 runs (8 atoms, 864 k-points, spin-polarised): from 15 s (bands at 58 k-points) to 32 s (bands at 320 k-points) on 16 vCPUs (AMD EPYC), summing to 3.5 min.", "BoltzTraP2, band interpolation and Boltzmann transport, 4 runs (8 atoms): from 6 s (9 bands, 58 irreducible k-points) to 20 s (10 bands, 1,248 irreducible k-points) on 4 vCPUs (Intel Xeon), summing to 47 s.", "Together these used 59 vCPU-minutes."]}}